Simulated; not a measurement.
{"formula": "Cs3SrAs2O6", "space_group": "P-3m1", "property": "orbital make-up of the electronic states", "method": {"name": "r²SCAN, with Löwdin's projections of the states", "program": "our DFT code", "known_error": "In our tests on 61 crystals, our DFT code and VASP agreed within 0.05 eV on a centre and 1 point on a share nine times in ten, but another choice of orbitals often changes a share by 10 to 60% of itself, and typically moves a centre by 0.1 eV, or by 0.3 for an early metal's d and 0.7 for a metal's p."}, "notes": ["Our DFT code projects the states on free atoms' orbitals, made orthogonal by Löwdin's method, and our own script averages over energy, so counts and shares are approximate.", "A shell's centre is the mean energy of the middle 80% of its filled states, over all its element's atoms, and its marks are the means around their 10% and 90% points. Its count includes its share of the bonds, so a formally empty shell has one too.", "What a shell has below the lowest energy that is counted, as in the 2s bands of N, O and F, is left out, so its count can be short.", "Energies are from the Fermi level, and states are counted down to −12 eV, or −17 for Cs 5p and As 4s. A shell may have gaps between its marks, so its centre is a mean and needn't be a level. Weight in a distant band can pull a mark far out, and the centre too.", "Densities of states are of both spins, and are converged to about 5%, except beside narrow peaks and in dips. Those at the Fermi level are averaged over about 0.1 eV, so beside a steep edge they take in its tail.", "The empty d shell of Cs isn't projected on, though those of Ca, Sr and Ba are. So the other atoms' figures take in part of that weight, and can read up to about a fifth higher than they would beside one of those three.", "The rest of the states lies in shells that aren't named, such as most elements' outer s, or in no orbital, as between the atoms. Most metals' empty p shells aren't projected on, so their neighbours' counts and shares take in part of that weight.", "The empty d shell of Sr is projected on for the shares, and not for the counts.", "The d shell of Sr is wide enough to take in part of the neighbours' states, so its weight at the Fermi level can be too high.", "These states are calculated without spin–orbit coupling, which would split Cs 5p.", "The remaining notes are on the crystal's structure and ground state.", "Without a U, r²SCAN can turn an insulating oxide or halide with moments into a metal.", "r²SCAN can give a metal moments that are too large, or that the real one lacks, and can choose the wrong order."], "caution": "The crystal's structure or ground state is in some doubt; see the notes after the results.", "values": {"filled_shells": {"Cs 5p": {"electrons_per_atom": 5.9, "centre_eV": -7.8, "lower_mark_eV": -8.2, "upper_mark_eV": -7.1}, "As 4s": {"electrons_per_atom": 1.0, "centre_eV": -7.7, "lower_mark_eV": -9.1, "upper_mark_eV": -0.5}, "As 4p": {"electrons_per_atom": 1.8, "centre_eV": -4.05, "lower_mark_eV": -5.9, "upper_mark_eV": -0.7}, "O 2p": {"electrons_per_atom": 5.1, "centre_eV": -2.78, "lower_mark_eV": -5.9, "upper_mark_eV": -1.4}}, "states_at_the_fermi_level_per_eV_per_atom": 0.4, "mean_states_per_eV_per_atom_in_ranges_from_the_fermi_level": {"−1.5 to 0 eV": 0.23, "−0.3 to 0 eV": 0.24, "0 to 0.3 eV": 0.28, "0 to 1.5 eV": 0.056}, "shares_at_the_fermi_level_percent": {"O 2p": 54, "As 4p": 20, "As 4s": 12, "Sr 4d": 5, "the rest": 10}, "states_at_the_fermi_level_per_eV_per_atom_of_its_element": {"Sr 4d": 0.22, "As 4s": 0.3, "As 4p": 0.47, "O 2p": 0.43}}, "structure": {"cell": {"a": 6.316, "c": 7.781}, "sites": [["Cs", "1a", 0, 0, 0], ["Cs", "2d", "1/3", "2/3", 0.3198], ["Sr", "1b", 0, 0, 0.5], ["As", "2d", "1/3", "2/3", 0.7738], ["O", "6i", 0.1873, 0.8127, 0.6869]], "relaxed_in": "r²SCAN", "starting_structure": "a calculated one from the Alexandria database"}, "ground_state": {"method": "r²SCAN", "program": "our DFT code", "energy_above_hull_meV_per_atom": 82, "magnetic_order": "ferromagnetic", "kind_of_order_is_decided_in_this_method": false}, "notes_on_the_results": {"notes": ["Within 1.5 eV of the Fermi level the density of states, per eV and atom and averaged over about 0.1 eV, is highest (1.18) at the lower end of that range. Within 1.5 eV of the Fermi level it is lowest (0.000) at the upper end of that range.", "The remaining notes are on the crystal's structure and ground state.", "The magnetic order is undecided, since a rougher run with opposed spins, which are slight within the atomic spheres, ended near or below parallel spins and wasn't followed up.", "The ground state's Fermi level lies about 0.3 eV below a gap of about 3.4 eV, with 1 hole between them for every 12 atoms."]}, "run_times": {"this_property": ["Our DFT code, r²SCAN single point with density of states, 2 runs (12 atoms, 245 k-points, 1,296-point k-mesh for the density of states, spin-polarised): 68 s each on 16 vCPUs (Intel Xeon).", "Of these, the runs added for the analysis of the shells (methods run: r²SCAN) used 18 vCPU-minutes.", "Of these, the runs added for the analysis of the Fermi level (methods run: r²SCAN) used 18 vCPU-minutes.", "A calculation may also rest on runs that weren't added for it."]}}